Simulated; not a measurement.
{"formula": "OsTe2", "space_group": "Pa-3", "property": "band gap", "method": {"name": "HSE06, without phonons or spin–orbit coupling, but for the values that name the coupling", "program": "dft", "known_error": "In our tests on 13 compounds of Ru, Rh or Os without moments, to which it gave under 2.3 eV, HSE06's gap was always wider than the measured one, by 0.35 eV on average."}, "notes": ["HSE06's band edges were sought on its k-mesh, at points where the ground state's bands lie at or near their edges, and where its own levels pointed to a narrower gap. So a place that symmetry doesn't fix is usually taken from those bands, and is only rough.", "The change that spin–orbit coupling makes to the gap is from HSE06 made self-consistent with it.", "Coordinates of k are in the reciprocal axes of the conventional cell.", "The remaining notes are on the crystal's structure and ground state.", "A real form can lie above another if it is made at high pressure or temperature. DFT can also misrank two forms, as r²SCAN puts rutile above anatase, and hcp Co above bcc."], "caution": "Some of these results are doubtful; see the notes after them.", "structure": {"cell": {"a": 6.441}, "sites": [["Os", "4a", 0, 0, 0], ["Te", "8c", 0.3729, 0.3729, 0.3729]], "relaxed_in": "r²SCAN", "starting_structure": "a measured one from the Crystallography Open Database"}, "values": {"band_gap_eV": 0.48, "gap_type": "indirect", "valence_top_at": "near k = (0.33, 0, 0)", "conduction_bottom_at": "Γ", "least_direct_gap_eV": 0.55, "least_direct_gap_at": "Γ", "band_gap_with_spin_orbit_eV": 0.33, "gap_type_with_spin_orbit": "direct, or nearly so", "least_direct_gap_with_spin_orbit_eV": 0.33}, "ground_state": {"method": "r²SCAN", "program": "dft", "energy_above_hull_meV_per_atom": 15, "band_gap_eV": 0.0, "band_gap_with_spin_orbit_eV": 0.0, "magnetic_order": "none"}, "notes_on_the_results": {"notes": ["In so narrow a gap the coupling may have inverted the bands, which this calculation doesn't check.", "The remaining notes are on the crystal's structure and ground state.", "The crystal lies 15 meV per atom above another structure of this formula, one built by analogy with a form of RuTe₂, in space group Pnnm.", "The ground state's bands, in r²SCAN, touch or overlap only slightly, and that functional can close a real gap.", "Spin–orbit coupling takes the ground state's density of states at the Fermi level from 0.02 to 0.32 per eV per atom."]}, "run_times": {"this_property": ["HSE06 single point with band energies, 2 runs (12 atoms, 54 k-points): 21 s (bands at 3 k-points) and 24 s (bands at 2 k-points) on 16 vCPUs (AMD EPYC).", "HSE06 single point (12 atoms, 54 k-points): 42 s on 16 vCPUs (Intel Xeon).", "HSE06+SOC single point with band energies (12 atoms, 54 k-points, bands at 1 k-point): 1.9 min on 32 vCPUs (AMD EPYC).", "HSE06+SOC single point with band energies, 2 runs (12 atoms, 54 k-points, bands at 2 k-points): 2.5 to 4.1 min each on 32 vCPUs.", "Together these used 5.0 vCPU-hours."]}}